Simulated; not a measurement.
{"formula": "La2MgPtO6", "space_group": "P2_1/c", "property": "point defect", "of": {"defect": "Zr on La's site"}, "method": {"name": "r²SCAN supercell at one k-point, searched from several starting structures in PBEsol, corrected for its size, and set against HSE06's band edges", "program": "VASP 6.6.1, with our DFT code for the band edges and the permittivity, and pydefect 0.10.1 for the correction", "known_error": "Twenty donors' levels were 0.15 eV from measured ones on average, but the seven deeper than 0.1 eV were 0.4 off and the worst 1.4; formation energies were 0.5 eV off for Schottky and Frenkel pairs, nearly all in halides, and a like calculation of neutral oxygen vacancies was 0.8 eV off."}, "notes": ["Charges from +1 to −3 were calculated, in a supercell of 80 atoms whose images lie 11.2 Å apart. There, at one mean-value k-point, away from Γ, VASP relaxed 20 defect structures with PBEsol, and then, with r²SCAN, the best at each charge that the defect held. A relaxation stops, often at its first step in the second functional, once it is predicted to gain under 4 meV more in the first or 8 meV in the second, and that gain is counted. One that runs out of steps may have up to 50 meV left. The size correction (after Kumagai and Oba) uses a static permittivity of 18.6 to 19.2 by axis.", "The band edges are HSE06's, by our DFT code, 3.9 eV apart. Aligned by the mean electrostatic potential, HSE06's valence-band top lies 0.86 eV below r²SCAN's, and its conduction-band bottom 0.48 eV above r²SCAN's, whose gap is 2.56 eV with the supercell's settings. These values leave out spin–orbit coupling, which narrows the ground state's gap by 0.09 eV. Unless it is said below, a deep level stays put while those edges move, so its depth changes by that edge's shift.", "Each charge's spin was chosen at a k-point that splits degenerate levels, and in PBEsol unless another came close there, so a higher one may be the true one. Only the nearest neighbours are listed, so longer bonds may be left out.", "The remaining notes are on the crystal's structure and ground state.", "In our tests on compounds of Rh, Ir, Pd, Pt or Au with oxygen or a halogen, the gap in r²SCAN was typically 30 to 50% narrower than HSE06's, which may itself be too wide."], "caution": "Some of these results are doubtful; see the notes after them.", "structure": {"cell": {"a": 5.589, "b": 5.642, "c": 9.692, "beta": 125.23}, "sites": [["La", "4e", 0.2589, 0.0414, 0.7498], ["Mg", "2a", 0, 0, 0], ["Pt", "2d", 0.5, 0, 0.5], ["O", "4e", 0.1695, 0.0187, 0.2519], ["O", "4e", 0.2567, 0.7087, 0.0443], ["O", "4e", 0.3372, 0.2129, 0.0446]], "relaxed_in": "r²SCAN", "starting_structure": "a calculated one from the Open Quantum Materials Database"}, "values": {"stable_charges": null, "transition_levels": null, "formation_energy_with_fermi_level_at_valence_band_top_eV": null, "formation_energy_with_fermi_level_in_mid_gap_eV": null}, "ground_state": {"method": "r²SCAN", "program": "our DFT code", "energy_above_hull_meV_per_atom": 0, "magnetic_order": "none"}, "notes_on_the_results": {"notes": ["The defect's levels aren't settled, since at a charge of −1 and −3 a run didn't finish or didn't settle.", "The study goes on without counting those runs of the defect, so none of the numbers below is settled. As the Fermi level rises through the gap, the defect's charge goes from +1 to 0, then −1, then −2, then −3. (+1/0) lies 2.62 eV above the valence-band top and 1.28 eV below the conduction-band bottom. (0/−1) lies 2.70 eV above the valence-band top and 1.20 eV below the conduction-band bottom. (−1/−2) lies 3.00 eV above the valence-band top and 0.90 eV below the conduction-band bottom. (−2/−3) lies 3.05 eV above the valence-band top and 0.85 eV below the conduction-band bottom. A missing state could only deepen the donor level.", "At a charge of +1, it has 8 O at 2.16 to 2.89 Å, where La had 8 O at 2.41 to 2.80 Å. At a charge of 0, with one unpaired electron and 62% of the atoms' spin on one Pt, it has 7 O at 2.00 to 2.89 Å, where La had 8 O at 2.41 to 2.80 Å (of which 1 O is now 3.02 Å away). At a charge of −1, it has 7 O at 1.89 to 2.94 Å, where La had 8 O at 2.41 to 2.80 Å (of which 1 O is now 3.13 Å away), and one O atom has moved 0.9 Å towards the defect's site. At a charge of −2, with one unpaired electron and 60% of the atoms' spin on one Pt, it has 7 O at 1.91 to 2.88 Å, where La had 8 O at 2.41 to 2.80 Å (of which 1 O is now 3.17 Å away), and one O atom has moved 0.9 Å towards the defect's site. At a charge of −3, it has 7 O at 1.93 to 2.76 Å, where La had 8 O at 2.41 to 2.80 Å (of which 1 O is now 3.19 Å away), and 2 O atoms have moved 0.8 Å off their sites.", "Formation energy, not settled: 1.90 eV with the Fermi level in mid-gap (−0.05 eV at the valence-band top and −0.38 eV at the conduction-band bottom), under the conditions of growth that favour the defect most, with chemical potentials, counted from the elements at 0 K, of −9.03 eV for Zr and −8.02 eV for La, in equilibrium with O₂ gas at 1000 K and 1 bar, solid MgO from the Materials Project, solid LaPt₂O₄ (structure by analogy) and solid La₂Zr₂O₇ from the Materials Project. Where the energy is below zero, the defect would form until it had moved the Fermi level.", "At a charge of 0 the defect can capture a hole from the valence-band top, which frees 2.62 eV. Its luminescence isn't settled, since its levels aren't, so these numbers are only for information. The atoms then move, by 3.0 amu^½ Å in mass-weighted distance, and give 1.44 eV to phonons, so the emission peaks at 1.18 eV. Of that relaxation, 0.26 eV is the correction for the cell's size, mostly for the ions' polarisation beyond it. The motion and its forces are only those within the cell. By the forces that set off that motion, the phonons' mean energy is 48 meV, and so the Huang–Rhys factor is 30. That makes the band 0.62 eV wide at half its height in the cold, and 0.73 eV at 300 K. The two states' parabolas cross 0.24 eV up, which is the classical barrier to capture without light. Any error in HSE06's gap passes into these energies.", "At a charge of −1 and −3 at least one starting structure didn't settle, or rearranged the whole cell, and is left out. Where Zr has a partly filled d or f shell, its levels are less sure, since r²SCAN misplaces such a shell."]}, "run_times": {"this_property": ["Our DFT code, r²SCAN single point (20 atoms, 36 k-points): 13 s on 4 vCPUs (AMD EPYC).", "Our DFT code, HSE06 single point with band energies (20 atoms, 32 k-points, bands at 1 k-point): 1.9 min on 16 vCPUs (AMD EPYC).", "Our DFT code, r²SCAN single point with band energies (20 atoms, 72 k-points, bands at 4 k-points): 22 s on 4 vCPUs (AMD EPYC).", "Our DFT code, r²SCAN DFPT Γ-point phonons, permittivity and Born charges with their ground state (20 atoms, 75 k-points, further k-points of its own for the field's response): 63 s on 16 vCPUs (AMD EPYC).", "pydefect, finite-size charge corrections, 18 runs: 1 to 3 s each on 4 vCPUs (Intel Xeon), summing to 37 s.", "Its runs, timed or not, include those on the perfect crystal, and any on an element, but not those behind its hull of competing phases."]}}